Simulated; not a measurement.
{"formula": "Cs2MnSnSe4", "space_group": "Fddd", "property": "orbital make-up of the electronic states", "method": {"name": "r²SCAN+rVV10, with Löwdin's projections of the states", "program": "our DFT code", "known_error": "In our tests on 61 crystals, our DFT code and VASP agreed within 0.05 eV on a centre and 1 point on a share nine times in ten, but another choice of orbitals often changes a share by 10 to 60% of itself, and typically moves a centre by 0.1 eV, or by 0.3 for an early metal's d and 0.7 for a metal's p."}, "notes": ["Our DFT code projects the states on free atoms' orbitals, made orthogonal by Löwdin's method, and our own script averages over energy, so counts and shares are approximate.", "A shell's centre is the mean energy of the middle 80% of its filled states, over all its element's atoms, and its marks are the means around their 10% and 90% points. Its count includes its share of the bonds, so a formally empty shell has one too.", "Energies are from the valence-band top, and states are counted down to −12 eV, or −17 for Cs 5p, Sn 5s, Sn 5p and Se 4p. A shell may have gaps between its marks, so its centre is a mean and needn't be a level. Weight in a distant band can pull a mark far out, and the centre too.", "The shares of the highest filled and the lowest empty state are means over any states that are degenerate with them. Those within 0.3 eV can differ, since a flatter band nearby can outweigh that state.", "The rest of the states lies in shells that aren't named, such as most elements' outer s, or in no orbital, as between the atoms. Most metals' empty p shells aren't projected on, so their neighbours' counts and shares take in part of that weight.", "The empty d shell of Cs isn't projected on, so the other atoms' shares take in part of that weight.", "These states are calculated without spin–orbit coupling, which would split Cs 5p, Se 4p and Sn 5p.", "The remaining notes are on the crystal's structure and ground state.", "Without a U, the gap in r²SCAN+rVV10 of a compound with moments on an open d shell can be several times too narrow.", "r²SCAN+rVV10 can choose the wrong magnetic order, or give one to a crystal that really has none."], "values": {"filled_shells": {"Cs 5p": {"electrons_per_atom": 6.0, "centre_eV": -8.16, "lower_mark_eV": -8.3, "upper_mark_eV": -8.0}, "Mn 3d": {"electrons_per_atom": 5.3, "centre_eV": -2.4, "lower_mark_eV": -3.3, "upper_mark_eV": -0.5}, "Sn 5s": {"electrons_per_atom": 1.2, "centre_eV": -8.01, "lower_mark_eV": -13.1, "upper_mark_eV": -6.3}, "Sn 5p": {"electrons_per_atom": 2.2, "centre_eV": null, "lower_mark_eV": null, "upper_mark_eV": -2.4}, "Se 4p": {"electrons_per_atom": 4.8, "centre_eV": -1.83, "lower_mark_eV": -4.0, "upper_mark_eV": -0.5}}, "shares_within_0.3_eV_of_the_valence_band_top_percent": {"Se 4p": 74, "Mn 3d": 22, "the rest": 4}, "shares_within_0.3_eV_of_the_conduction_band_bottom_percent": {"Se 4p": 47, "Sn 5s": 28, "Mn 3d": 5, "Sn 5p": 1, "the rest": 20}, "shares_of_the_highest_filled_state_percent": {"Se 4p": 76, "Mn 3d": 21, "the rest": 3}, "shares_of_the_lowest_empty_state_percent": {"Se 4p": 43, "Sn 5s": 24, "Mn 3d": 3, "the rest": 30}}, "structure": {"origin_choice": 2, "cell": {"a": 6.351, "b": 14.241, "c": 24.744}, "sites": [["Cs", "16g", 0.125, 0.125, 0.4438], ["Mn", "8a", 0.125, 0.125, 0.125], ["Sn", "8b", 0.125, 0.125, 0.625], ["Se", "32h", 0.1211, 0.2768, 0.9324]], "relaxed_in": "r²SCAN+rVV10", "starting_structure": "a calculated one from the Alexandria database"}, "ground_state": {"method": "r²SCAN+rVV10", "program": "our DFT code", "energy_above_hull_meV_per_atom": 5, "magnetic_order": "antiferromagnetic"}, "notes_on_the_results": {"notes": ["Part of Sn 5p lies far down, among the s bands, which pull its lower mark down to −12.2 eV, and can pull its centre too, which comes out at −5.14 eV, so neither is given as a value.", "The highest energy at which Cs 5p holds most of the states is −7.99 eV, and the next band begins 1.15 eV above that."]}, "run_times": {"this_property": ["Our DFT code, r²SCAN+rVV10 single point with density of states (32 atoms, 36 k-points, 200-point k-mesh for the density of states, spin-polarised): 9.7 min on 16 vCPUs (Intel Xeon)."]}}